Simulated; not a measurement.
{"formula": "GeV4Se4S4", "space_group": "F-43m", "property": "plasma frequency and Fermi velocity", "method": {"name": "r²SCAN", "program": "The DFT code and BoltzTraP2 26.3.1", "known_error": "In our tests on 28 metals, its plasma frequencies missed the measured ones by 13% in the median and were mostly too high, most of all in the magnets Fe and FeSn, at 1.7 and 2.6 times the measured."}, "notes": ["BoltzTraP2 interpolated the bands from 84 irreducible k-points. The sums over the Fermi surface are at 300 K, without spin–orbit coupling, averaged over magnetic domains. The plasma frequency is Drude's, unscreened. All electrons are taken to have one mean free path λ, which isn't calculated. Correlations that make electrons heavier are left out.", "These are the figures of the magnetic order that is given, and can change much with that order.", "The remaining notes are on the crystal's structure and ground state.", "Without a U, r²SCAN can turn an insulating sulfide or selenide with moments into a metal, as r²SCAN did GaV₄S₈ in our tests, though most such metals had no gap in HSE06 either.", "r²SCAN can give a metal moments that are too large, or that the real one lacks, and can choose the wrong order."], "caution": "The crystal's structure or ground state is in some doubt; see the notes after the results.", "structure": {"cell": {"a": 10.05}, "sites": [["Ge", "4a", 0, 0, 0], ["V", "16e", 0.3866, 0.3866, 0.3866], ["Se", "16e", 0.6295, 0.6295, 0.6295], ["S", "16e", 0.1368, 0.1368, 0.1368]], "relaxed_in": "r²SCAN", "starting_structure": "a calculated one from the Open Quantum Materials Database"}, "values": {"plasma_frequency_eV": 1.77, "rms_fermi_velocity_1e5_m_per_s": 2.61, "resistivity_times_mean_free_path_1e-16_ohm_m2": 55.0, "spin_polarisation_of_current_percent": -47}, "ground_state": {"method": "r²SCAN", "program": "dft", "energy_above_hull_meV_per_atom": 74, "magnetic_order": "ferromagnetic"}, "notes_on_the_results": {"notes": ["The mean plasma frequency is 0.91 eV for the majority spin and 1.51 eV for the minority spin, which add in squares. In these sums the two spins have 0.28 and 0.06 states per eV and atom, with root-mean-square velocities of 1.49 and 5.28 × 10⁵ m/s. With one relaxation time, the current's spin polarisation is 47%, in favour of the minority spin.", "The remaining notes are on the crystal's structure and ground state.", "A distortion to a lower symmetry strains the crystal by up to 0.8% and shifts atoms by up to 0.06 Å, which is averaged out in the structure that is given."]}, "run_times": {"this_property": ["r²SCAN single point with band energies, 3 runs (13 atoms, 7×7×7 k-mesh, spin-polarised): from 13 s (bands at 40 k-points) to 45 s (bands at 320 k-points) on 16 vCPUs (AMD EPYC), summing to 81 s.", "BoltzTraP2, band interpolation and Boltzmann transport, 2 runs (13 atoms, 8 bands): 5 s (40 irreducible k-points) and 5 s (84 irreducible k-points) on 4 vCPUs (AMD EPYC).", "Together these used 22 vCPU-minutes."]}}